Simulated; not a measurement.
{"formula": "AmS3", "space_group": "P2_1/m", "property": "magnetic ground state among collinear orders", "method": {"name": "r²SCAN+rVV10", "program": "dft", "known_error": "On compounds of Ce, Yb and the actinides in our tests, it told rightly whether a magnet has a net moment or is an antiferromagnet in 29 of 41, and gave moments to 30 of 43 that have no magnetic order."}, "notes": ["The moments are spins alone, and a site's is that within a sphere whose radius is about 0.4 of its atom's shortest bond.", "A label such as S1 counts that element's sites, in the structure's order.", "The values with spin–orbit coupling rest on a further run, with no atom moved and the spins started along c. All the others leave it out.", "Nearly all the compounds of Am from which the hull is built are copies of like elements' compounds, so a missing competing phase is likelier than usual.", "A partly filled 5f shell has several states in r²SCAN, and a calculation can end in one that is up to 0.1 eV per atom above the lowest, with another gap and another ranking of the magnetic orders. In our tests against measurement, r²SCAN bound trivalent americium too weakly, by about 0.8 eV for each Am atom, and tetravalent by 0.4. So it can make americium divalent where it really isn't.", "The moments on americium are the spins alone, without the orbital moment. In trivalent americium, the usual kind, the orbital moment cancels the spin, so americium may really have no moment.", "The fillings of the 5f orbitals in these states weren't compared, so some of the difference between them may not be a coupling of the spins.", "r²SCAN puts the filled 5f levels of americium too high and the empty ones too low, which can close a gap.", "r²SCAN+rVV10 can give a metal moments that are too large, or that the real one lacks, and can choose the wrong order."], "caution": "Some of these results are doubtful; see the notes after them.", "structure": {"cell": {"a": 5.395, "b": 4.024, "c": 9.077, "beta": 107.01}, "sites": [["Am", "2e", 0.1801, 0.25, 0.358], ["S", "2e", 0.1056, 0.25, 0.8415], ["S", "2e", 0.733, 0.25, 0.8427], ["S", "2e", 0.7099, 0.25, 0.4187]], "relaxed_in": "r²SCAN+rVV10", "starting_structure": "a guess, made by putting other elements into another crystal's structure, with its cell estimated from like compounds, by learned potentials and a fit to DFT's volumes"}, "values": {"magnetic_order": "antiferromagnetic", "kind_of_order_is_decided_in_this_method": true, "net_moment_μB_per_formula_unit": 0.0, "site_moments_μB": {"Am": [5.69, -5.69], "S1": [0.15, -0.15], "S2": [0.15, -0.15], "S3": [0.25, -0.25]}, "with_spin_orbit": {"sizes_of_spin_moments_μB": {"Am": 5.44, "S": 0.16}}, "without_it_on_the_same_k_points": {"sizes_of_spin_moments_μB": {"Am": 5.69, "S": 0.18}}, "list_of_orders": [{"order": "the ground state's order (spins opposed in none of the Am–Am pairs at 4.02 Å, none at 4.17 Å, none at 5.39 Å and all at 6.53 Å)", "energy_meV_per_magnetic_atom": -60}, {"order": "parallel spins", "energy_meV_per_magnetic_atom": 0}, {"order": "spins opposed in none of the Am–Am pairs at 4.02 Å, half at 4.17 Å, all at 5.39 Å and all at 6.53 Å", "energy_meV_per_magnetic_atom": 61}, {"order": "spins opposed in none of the Am–Am pairs at 4.02 Å, all at 4.17 Å, none at 5.39 Å and all at 6.53 Å", "energy_meV_per_magnetic_atom": 62}]}, "ground_state": {"method": "r²SCAN+rVV10", "program": "dft", "energy_above_hull_meV_per_atom": 74}, "notes_on_the_results": {"notes": ["By their coarse meshes of k-points, the list's energies can be several meV off.", "The crystal's relaxation moved far from the starting structure.", "The crystal's structure is within 0.1 Å of space group Cmcm.", "Spins are parallel out to 5.39 Å, and opposed in all of the Am–Am pairs at 6.53 Å and in none at 6.73 Å. The spins form (001) layers 2.5 to 6.2 Å apart, two up and two down. The pairs that S bridges at over 140° are Am–S–Am at 5.39 Å (158°), all parallel.", "This is the lowest state found from 22 collinear starts. The list's distances and energies, per Am, are from rougher runs with fewer k-points, on one structure close to the final one. With the two compared states relaxed and with the full k-points, this state lies 32 meV per Am below parallel spins. The list leaves out further states, from +119 up.", "Spin–orbit coupling takes the ground state's density of states at the Fermi level from 0.30 to 0.39 per eV per atom."]}}